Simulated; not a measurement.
{"formula": "CaSnB2S6", "space_group": "R-3", "property": "Bader charges", "method": {"name": "r²SCAN, with Bader's analysis of the density", "program": "our DFT code", "known_error": "In our tests on over 100 crystals, our DFT code's and VASP's mean charges of an element differed by 0.01 e in the median, and by about 0.3 e at most, in perchlorates, where our DFT code's match a calculation with all the electrons."}, "notes": ["A Bader charge is not an oxidation state: in a salt it's usually smaller, and in an alloy it also counts how the atoms share the space.", "Our own script averages the atoms' charges, and gives any maximum of the density on a bond between two like atoms of a non-metal or metalloid to those atoms.", "The values leave out spin–orbit coupling.", "The remaining notes are on the crystal's structure and ground state.", "The gap in r²SCAN is typically 20 to 30% too narrow, by our tests."], "values": {"mean_charges_e": {"Ca": 1.57, "Sn": 1.71, "B": 1.8, "S": -1.15}, "mean_basin_volumes_Å3": {"Ca": 13.9, "Sn": 15.1, "B": 4.3, "S": 29.0}}, "structure": {"cell": {"a": 6.062, "c": 19.936}, "sites": [["Ca", "3a", 0, 0, 0], ["Sn", "3b", 0, 0, 0.5], ["B", "6c", 0, 0, 0.2381], ["S", "18f", 0.0118, 0.3039, 0.2429]], "relaxed_in": "r²SCAN", "starting_structure": "a calculated one from the Open Quantum Materials Database"}, "ground_state": {"method": "r²SCAN", "program": "our DFT code", "energy_above_hull_meV_per_atom": 74, "magnetic_order": "none"}, "run_times": {"this_property": ["Our DFT code, r²SCAN single point with Bader charges (10 atoms, 196 k-points): 11 s on 4 vCPUs (AMD EPYC)."]}}